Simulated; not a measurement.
{"formula": "KLiCdO2", "space_group": "C2/m", "property": "spin–orbit splittings at the band edges", "method": {"name": "r²SCAN with spin–orbit coupling", "program": "dft", "known_error": "In our tests on 11 semiconductors with no atom heavier than tellurium, r²SCAN's split-off energies were typically 5% under the measured ones (in Carrier and Wei, arXiv:cond-mat/0403409), while its gaps are usually too narrow, and its spin splittings have had only one test against measurement (Sakano et al., arXiv:1205.3005)."}, "notes": ["The bands, and so the gap, were made self-consistent with spin–orbit coupling, with no atom moved.", "The crystal has an inversion, which with time reversal keeps every level twofold, so no band's spins are split.", "Coordinates of k are in the reciprocal axes of the conventional cell.", "The remaining notes are on the crystal's structure and ground state.", "The gap of an oxide of Zn, Cd, In or tetravalent Sn in r²SCAN is often half the real one."], "structure": {"cell": {"a": 11.49, "b": 3.56, "c": 7.582, "beta": 100.35}, "sites": [["K", "4i", 0.1753, 0, 0.1541], ["Li", "4i", 0.1879, 0, 0.5511], ["Cd", "4i", 0.4568, 0, 0.3055], ["O", "4i", 0.1385, 0, 0.8], ["O", "4i", 0.3601, 0, 0.5615]], "relaxed_in": "r²SCAN", "starting_structure": "a calculated one from the Alexandria database"}, "values": {"r²SCAN_gap_without_the_coupling_eV": 1.69, "r²SCAN_gap_with_the_coupling_eV": 1.69, "valence_top_at": "zone-boundary point k = (0, 0, 0.5)", "conduction_bottom_at": "Γ", "valence_spin_splitting_meV": 0, "valence_spin_splitting_coefficient_α_eV_Å": 0, "conduction_spin_splitting_meV": 0, "conduction_spin_splitting_coefficient_α_eV_Å": 0}, "ground_state": {"method": "r²SCAN", "program": "dft", "energy_above_hull_meV_per_atom": 0, "magnetic_order": "none"}, "notes_on_the_results": {"notes": ["Without the coupling, neither edge is a threefold level that lies clear of the other bands, so no split-off energy is given."]}, "run_times": {"this_property": ["r²SCAN+SOC single point with band energies (10 atoms, 60 k-points, with a search for the band edges over many further k-points): 10 s on 16 vCPUs (AMD EPYC)."]}}